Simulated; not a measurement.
{"formula": "La2Ti2SiO9", "space_group": "C2/m", "property": "point defect", "of": {"defect": "O vacancy", "site": ["O", "8j", 0.1605, 0.2604, 0.4819]}, "method": {"name": "r²SCAN supercell at one k-point, searched from several starting structures in PBEsol, corrected for its size, and set against HSE06's band edges", "program": "VASP 6.6.1, with our DFT code for the band edges and the permittivity, and pydefect 0.10.1 for the correction", "known_error": "Seven anion vacancies' levels were 0.6 eV from measured ones on average; formation energies were 0.5 eV off for Schottky and Frenkel pairs, nearly all in halides, and a like calculation of neutral oxygen vacancies was 0.8 eV off."}, "notes": ["In such a compound of Ti, HSE06's gap may be too wide as well as too narrow, and the levels' depths err with it. The edges' error also passes into the formation energies of charged states, and of those with a shallow or localised carrier.", "The remaining notes are on the crystal's structure and ground state.", "In a wide-gap oxide of Ti, V, Nb, Ta, Mo or W, the gap in r²SCAN is typically 0 to 15% below the measured edge of absorption, by our tests."], "caution": "Some of these results are doubtful; see the notes after them.", "values": {"host_band_gap_eV": 4.25, "stable_charges": [2, 1, 0], "further_charges_may_be_stable": true, "transition_levels": [{"charges": "+2/+1", "above_valence_band_eV": null, "below_conduction_band_eV": null}, {"charges": "+1/0", "above_valence_band_eV": null, "below_conduction_band_eV": null}], "formation_energy_with_fermi_level_at_valence_band_top_eV": {"+2": -6.58, "+1": null, "0": null}, "formation_energy_with_fermi_level_in_mid_gap_eV": -2.32, "growth_for_these_energies": {"favours_the_defect": "most", "chemical_potentials_from_elements_at_0_K_eV": {"O": -4.25}, "in_equilibrium_with": ["solid La₂Si₂O₇ from the Materials Project", "solid La₂Ti₂O₇ from the Materials Project", "solid La₄Ti₉Si₄O₃₀ from the Materials Project"]}, "opposite_growth": {"chemical_potentials_from_elements_at_0_K_eV": {"O": -1.1}, "in_equilibrium_with": ["O₂ gas at 1000 K and 1 bar"], "adds_to_formation_energy_eV": 3.15}, "unpaired_electrons": {"+2": 0, "+1": 1}}, "structure": {"cell": {"a": 17.025, "b": 5.744, "c": 7.66, "beta": 111.09}, "sites": [["La", "4i", 0.1057, 0, 0.6947], ["La", "4i", 0.2114, 0, 0.3042], ["Ti", "4g", 0, 0.2412, 0], ["Ti", "4i", 0.4187, 0, 0.5523], ["Si", "4i", 0.3382, 0, 0.0208], ["O", "4h", 0, 0.2783, 0.5], ["O", "4i", 0.0242, 0, 0.1779], ["O", "4i", 0.2451, 0, 0.8695], ["O", "4i", 0.3463, 0, 0.2368], ["O", "4i", 0.4726, 0, 0.814], ["O", "8j", 0.1169, 0.2576, 0.0126], ["O", "8j", 0.1605, 0.2604, 0.4819]], "relaxed_in": "r²SCAN", "starting_structure": "a measured one from the Crystallography Open Database"}, "ground_state": {"method": "r²SCAN", "program": "our DFT code", "energy_above_hull_meV_per_atom": 0, "magnetic_order": "none"}, "notes_on_the_results": {"notes": ["Charges from +2 to 0 were calculated, in a supercell of 84 atoms whose images lie 9.6 Å apart. There, at one mean-value k-point, away from Γ, VASP relaxed six defect structures with PBEsol, and then, with r²SCAN, the best at each charge that the defect held. A relaxation stops, often at its first step in the second functional, once it is predicted to gain under 4 meV more in the first or 8 meV in the second, and that gain is counted. One that runs out of steps may have up to 50 meV left. The size correction (after Kumagai and Oba) uses a static permittivity of 26 to 40 by axis. Of three sites it is on the one that is lowest at a charge of +2, by 0.60 and 1.29 eV in PBEsol. Its other charges were started only there, and on another site its levels may differ. Of the seven sites that O has, only three were calculated.", "Aligned by the mean electrostatic potential, HSE06's valence-band top lies 0.67 eV below r²SCAN's, and its conduction-band bottom 0.51 eV above r²SCAN's, whose gap is 3.07 eV with the supercell's settings. Unless it is said below, a deep level stays put while those edges move, so its depth changes by that edge's shift.", "It isn't known whether the defect can turn negative.", "At a charge of +2, its nearest Ti (at first 1.88 Å away) moves about 0.3 Å outwards. At a charge of +1 the defect has the localised electron. It is shared by two Ti, which close from 2.79 to 2.66 Å and hold 43% and 36% of its orbital.", "The following capture's numbers are only for information, and aren't settled, since the energy of one of its two charges isn't. At a charge of +1 the defect can capture a hole from the valence-band top, which frees 3.49 eV. The atoms then move, by 1.3 amu^½ Å in mass-weighted distance, and give 0.88 eV to phonons, so the emission peaks at 2.61 eV. Of that relaxation, 0.34 eV is the correction for the cell's size, mostly for the ions' polarisation beyond it. The motion and its forces are only those within the cell. By the forces that set off that motion, the phonons' mean energy is 75 meV, and so the Huang–Rhys factor is 12. That makes the band 0.61 eV wide at half its height in the cold, and 0.64 eV at 300 K. The two states' parabolas cross 1.9 eV up, which is the classical barrier to capture without light. Any error in HSE06's gap passes into these energies.", "An electron traps itself beside it by 0.77 eV, and in the perfect crystal by 0.62 eV, so the defect hardly binds it, and the energy and levels at a charge of +1 aren't counted.", "These numbers aren't settled, and are only for information. With the Fermi level at the valence-band top, the formation energy came out at −3.09 eV at a charge of +1 and 1.13 eV or less at 0. A bound isn't a run's energy, but that of the next charge with a weakly bound carrier added. A localised carrier's energy is from an orbital of the distorted cell without it, and moves with its band edge from r²SCAN to HSE06. Counted from the valence-band top, the runs put the level (+2/+1) at 3.49 eV.", "O₂ is taken as no richer than at 1000 K and 1 bar, and all else is at 0 K. With the Fermi level less than 3.29 eV above the valence-band top its energy is below zero, so it would form until it had pushed the Fermi level back."]}, "run_times": {"this_property": ["Our DFT code, r²SCAN single point (28 atoms, 36 k-points): 7 s on 16 vCPUs (AMD EPYC).", "Our DFT code, HSE06 single point with band energies (28 atoms, 16 k-points, bands at 2 k-points): 2.2 min on 16 vCPUs (AMD EPYC).", "Our DFT code, r²SCAN single point with band energies (28 atoms, 60 k-points, bands at 4 k-points): 20 s on 4 vCPUs (AMD EPYC 9R45).", "Our DFT code, r²SCAN DFPT Γ-point phonons, permittivity and Born charges with their ground state (28 atoms, 36 k-points, further k-points of its own for the field's response): 93 s on 16 vCPUs (AMD EPYC).", "pydefect, finite-size charge corrections, 9 runs: 2 to 4 s each on 4 vCPUs (AMD EPYC), summing to 27 s.", "Its runs, timed or not, include those on the perfect crystal, and any on an element, but not those behind its hull of competing phases."]}}